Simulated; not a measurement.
{"formula": "Ba2GeTe2Se2", "space_group": "P2_1/m", "property": "Seebeck coefficient against doping and temperature", "of": {"carriers": "holes"}, "method": {"name": "Boltzmann equation at a constant relaxation time, on r²SCAN's bands with spin–orbit coupling and without rVV10", "program": "The DFT code and BoltzTraP2 26.3.1", "known_error": "In our only tests with gaps over 1 eV in r²SCAN, on three oxides and TiCoSb, whose gaps reach 2.2 eV, it fell short of all 14 measured coefficients, typically by a third. Our checks add no k-points between the lines that a note describes, so a value can occasionally be off by several times what they show, above all where many bands cross near an edge, as in a supercell."}, "notes": ["Each mass is that of one parabolic band with as many holes and the same conductivity or Seebeck coefficient. Those are of the holes alone, and count the undoped crystal's own among them.", "The values without an axis are for grains of all orientations side by side. In so low a symmetry the axes are the conductivity's principal ones, which are found anew at each doping and temperature.", "While one sign of carrier conducts, the coefficient depends on how the relaxation time changes with energy, and not on its length. The second set of values has scattering in proportion to the density of states, which in doped crystals missed measurements by more, nearly always falling short, and sometimes had the wrong sign.", "The highest power factor is sought among the dopings of 10¹⁷ to 10²¹ per cm³ that give the coefficient the carriers' own sign, and leave the Fermi level within 0.5 eV of the gap.", "Doping only moves the Fermi level in the static crystal's bands, which is crude at 10²¹ per cm³. Phonon drag and polarons are left out, and whether the crystal can be so doped or so heated isn't calculated.", "The remaining notes are on the crystal's structure and ground state.", "Without spin–orbit coupling, a narrow gap in r²SCAN+rVV10 of a compound of Sb, Te, Hg or Tl can be too wide as well as too narrow.", "With spin–orbit coupling a gap in r²SCAN+rVV10 is usually too narrow, so it needn't be nearer the real one than the gap without."], "caution": "Some of these results are doubtful; see the notes after them.", "values": {"net_doping_per_cm3": [1e+18, 1e+19, 1e+20, 1e+21], "seebeck_coefficient_microvolt_per_K": {"300 K": [419, 229, 86, 18], "600 K": [523, 328, 154, 41], "900 K": [532, 390, 204, 66]}, "seebeck_coefficient_with_scattering_by_density_of_states_microvolt_per_K": {"300 K": [357, 169, 36, -9], "600 K": [451, 256, 84, -13], "900 K": [485, 313, 128, -6]}, "seebeck_coefficient_by_axis_microvolt_per_K": {"best conducting": {"300 K": [419, 229, 85, 28], "600 K": [524, 329, 155, 49], "900 K": [566, 393, 208, 69]}, "second": {"300 K": [418, 229, 87, 5], "600 K": [522, 327, 151, 25], "900 K": [408, 385, 199, 53]}, "third": {"300 K": [418, 228, 86, -19], "600 K": [521, 326, 150, 20], "900 K": [557, 382, 195, 64]}}, "conductivity_over_relaxation_time_1e18_per_ohm_m_s": {"300 K": [0.052, 0.51, 4.1, 19], "600 K": [0.042, 0.41, 3.6, 18], "900 K": [0.035, 0.33, 2.9, 16]}, "conductivity_over_relaxation_time_by_axis_1e18_per_ohm_m_s": {"best conducting": {"300 K": [0.097, 0.94, 7.7, 39], "600 K": [0.078, 0.77, 6.7, 36], "900 K": [0.065, 0.61, 5.6, 33]}, "second": {"300 K": [0.031, 0.3, 2.4, 10], "600 K": [0.025, 0.24, 2.1, 9.4], "900 K": [0.022, 0.19, 1.7, 8.5]}, "third": {"300 K": [0.029, 0.28, 2.3, 7.1], "600 K": [0.023, 0.22, 1.9, 7.2], "900 K": [0.019, 0.17, 1.6, 7.1]}}, "undoped_seebeck_coefficient_microvolt_per_K": {"600 K": -23, "900 K": -65}, "undoped_seebeck_coefficient_with_scattering_by_density_of_states_microvolt_per_K": {"600 K": 423, "900 K": 191}, "undoped_seebeck_coefficient_by_axis_microvolt_per_K": {"best conducting": {"600 K": 390, "900 K": -503}, "second": {"600 K": -638, "900 K": 266}, "third": {"600 K": 834, "900 K": 527}}, "undoped_conductivity_over_relaxation_time_1e18_per_ohm_m_s": {"600 K": 0.00029, "900 K": 0.013}, "undoped_conductivity_over_relaxation_time_by_axis_1e18_per_ohm_m_s": {"best conducting": {"600 K": 0.00039, "900 K": 0.018}, "second": {"600 K": 0.00039, "900 K": 0.017}, "third": {"600 K": 9e-05, "900 K": 0.004}}, "undoped_carriers_of_each_sign_per_cm3": {"600 K": 3500000000000000.0, "900 K": 1.9e+17}, "fermi_level_below_the_valence_band_top_eV": {"300 K": [-0.06, 0.01, 0.11, 0.36], "600 K": [-0.19, -0.06, 0.09, 0.35], "900 K": [-0.34, -0.16, 0.04, 0.33]}, "conductivity_mass_in_electron_masses": {"300 K": [0.54, 0.56, 0.69, 1.5], "600 K": [0.67, 0.69, 0.79, 1.6], "900 K": [0.85, 0.86, 0.96, 1.8]}, "seebeck_mass_in_electron_masses": {"300 K": [0.56, 0.57, 0.65, 0.59], "600 K": [0.63, 0.64, 0.68, 0.68], "900 K": [0.69, 0.69, 0.72, 0.75]}, "highest_power_factor_over_relaxation_time_1e10_W_per_m_K2_s": {"300 K": 3.3, "600 K": 8.4, "900 K": 13}, "doping_at_that_power_factor_per_cm3": {"300 K": 4e+19, "600 K": 1e+20, "900 K": 2e+20}, "seebeck_coefficient_at_that_power_factor_microvolt_per_K": {"300 K": 131, "600 K": 146, "900 K": 161}, "gap_of_these_bands_eV": 1.02}, "structure": {"cell": {"a": 7.429, "b": 7.211, "c": 9.296, "beta": 108.36}, "sites": [["Ba", "2e", 0.219, 0.25, 0.0546], ["Ba", "2e", 0.2292, 0.25, 0.5568], ["Ge", "2e", 0.7856, 0.25, 0.1989], ["Te", "2e", 0.6062, 0.25, 0.3955], ["Te", "2e", 0.6144, 0.25, 0.9112], ["Se", "4f", 0.0039, 0.0041, 0.7458]], "relaxed_in": "r²SCAN+rVV10", "starting_structure": "a calculated one from the Materials Project"}, "ground_state": {"method": "r²SCAN+rVV10", "program": "dft", "energy_above_hull_meV_per_atom": 0, "magnetic_order": "none"}, "notes_on_the_results": {"notes": ["The undoped crystal's own electrons and holes change the coefficient by 10 μV/K or more up to 10¹⁸ per cm³ at 900 K, and the second set's often at heavier doping and lower temperature too. Those values hang on the gap, and on giving electrons and holes the same relaxation time. r²SCAN usually makes a gap too narrow. HSE06 gives these bands a gap of 1.42 eV.", "The bands have a gap of 1.02 eV, against a gap of 1.14 eV without spin–orbit coupling.", "Within 0.3 eV of their top, the valence bands have maxima at Γ (one valley).", "The sums count the calculated bands' states within 1.2 eV of the band edges, with BoltzTraP2's limit on the Fermi function's argument (fd._FD_XMAX) set to 60. For the second set, our script finds the mean squared velocity at each energy in bins of 0.005 meV, on up to eight randomly shifted k-meshes.", "BoltzTraP2 interpolated the bands from 966 k-points that symmetry leaves distinct, and misses further points near the edges by about 1 meV. The crystal's lattice planes lie up to 8.8 Å apart, so each k-point near a band edge was put on a line of 12 across the zone, at right angles to those planes. As a check, the sums were repeated with lines of half as many, and with a Fourier series that is smoother from one line to the next, each time with other random shifts. That changes the given tables of Seebeck coefficients and conductivities by 1% or less, with a coefficient's size taken as at least 86 μV/K and at most 500.", "The undoped values hang on the gap, and the coefficient above all on the assumption that electrons and holes have the same relaxation time. At 600 and 900 K the two sets disagree even in its sign, so the bands alone don't settle it. At 600 K they hold only for a perfect crystal, since a real one's defects can outnumber so few carriers. At 300 K so few carriers cross the gap that they aren't given."]}, "run_times": {"this_property": ["r²SCAN single point (14 atoms, 24 k-points): 16 s on 4 vCPUs (AMD EPYC).", "r²SCAN single point (14 atoms, 90 k-points): 15 s on 16 vCPUs (AMD EPYC).", "r²SCAN single point with band energies (14 atoms, 24 k-points, bands at 75 k-points): 16 s on 16 vCPUs (AMD EPYC).", "r²SCAN single point with band energies (14 atoms, 24 k-points, bands at 22 k-points): 26 s on 4 vCPUs (AMD EPYC).", "r²SCAN+SOC single point with band energies, 3 runs (14 atoms, 24 k-points): from 39 s (bands at 32 k-points) to 2.0 min (bands at 166 k-points) on 16 vCPUs (AMD EPYC), summing to 4.2 min.", "r²SCAN+SOC single point with band energies, 4 runs (14 atoms, 24 k-points, bands at 170 k-points): 2.0 to 8.6 min each on 16 vCPUs (Intel Xeon), summing to 16 min.", "BoltzTraP2, band interpolation and Boltzmann transport, 3 runs (14 atoms, 10 bands): from 15 s to 18 s (both of those: 966 irreducible k-points) on 4 vCPUs (Intel Xeon), summing to 49 s.", "BoltzTraP2, band interpolation and search for valleys (14 atoms, 10 bands, 292 irreducible k-points): 3 s on 4 vCPUs (AMD EPYC).", "Together these used 5.7 vCPU-hours."]}}